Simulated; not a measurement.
{"formula": "La3Sb2Se", "space_group": "Fddd", "property": "plasma frequency and Fermi velocity", "method": {"name": "r²SCAN+rVV10", "program": "The DFT code and BoltzTraP2 26.3.1", "known_error": "In our tests on 28 metals, its plasma frequencies missed the measured ones by 13% in the median and were mostly too high, most of all in the magnets Fe and FeSn, at 1.7 and 2.6 times the measured."}, "notes": ["BoltzTraP2 interpolated the bands from 903 irreducible k-points. The sums over the Fermi surface are at 300 K, without spin–orbit coupling. The plasma frequency is Drude's, unscreened. All electrons are taken to have one mean free path λ, which isn't calculated. Correlations that make electrons heavier are left out."], "structure": {"origin_choice": 2, "cell": {"a": 9.028, "b": 12.77, "c": 27.104}, "sites": [["La", "16e", 0.3684, 0.125, 0.125], ["La", "32h", 0.1222, 0.3725, 0.2096], ["Sb", "16g", 0.125, 0.125, 0.3757], ["Sb", "16g", 0.125, 0.125, 0.5425], ["Se", "16g", 0.125, 0.125, 0.0416]], "relaxed_in": "r²SCAN+rVV10", "starting_structure": "a calculated one from the Alexandria database"}, "values": {"plasma_frequency_eV": 3.14, "rms_fermi_velocity_1e5_m_per_s": 6.04, "resistivity_times_mean_free_path_1e-16_ohm_m2": 31.0, "lowest_plasma_frequency_eV": 2.92, "highest_plasma_frequency_eV": 3.3, "resistivity_times_mean_free_path_along_best_axis_1e-16_ohm_m2": 28.1, "resistivity_times_mean_free_path_along_worst_axis_1e-16_ohm_m2": 36.1}, "ground_state": {"method": "r²SCAN+rVV10", "program": "dft", "energy_above_hull_meV_per_atom": 0, "magnetic_order": "none"}, "notes_on_the_results": {"notes": ["The plasma frequency is 3.30 eV along b, 3.18 along a and 2.92 along c, with a root mean square of 3.14. On their own k-mesh, these sums have 0.34 states per eV and atom at the Fermi level.", "The resistivity times λ is 28.1 × 10⁻¹⁶ Ω m² along b, 29.8 along a and 36.1 along c, with a harmonic mean of 31.0."]}, "run_times": {"this_property": ["r²SCAN+rVV10 single point with band energies, 9 runs (24 atoms, 75 k-points): from 30 s (bands at 26 k-points) to 3.8 min (bands at 903 k-points) on 16 vCPUs, summing to 18 min.", "BoltzTraP2, band interpolation and Boltzmann transport, 5 runs (24 atoms, 8 bands): from 3 s (26 irreducible k-points) to 6 s (903 irreducible k-points) on 4 vCPUs (AMD EPYC), summing to 18 s.", "Together these used 4.9 vCPU-hours."]}}